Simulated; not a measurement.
{"formula": "InTeSe", "space_group": "P2_1/c", "property": "electronic permittivity and Born charges", "method": {"name": "HSE06 perturbation theory, with the ions held, on the structure from r²SCAN+rVV10", "program": "dft", "known_error": "In our tests of HSE06 on 19 crystals without moments, the electronic permittivity was typically 2% from the measured one, and at worst 35% too low."}, "notes": ["The indices and the reflectance, at normal incidence, hold well below the gap and above the vibrations, and the polarisability is by Clausius and Mossotti's relation. A single permittivity is a mean over directions, and the single index and the reflectance follow from the mean electronic permittivity. The principal indices are listed lowest first, and the birefringence is their spread.", "Tensors have x along a and y in the plane of a and b, and a Born tensor is that of the atom at its site's listed position, with a row for each direction of the field.", "The structure's stability wasn't tested in HSE06.", "The values leave out spin–orbit coupling.", "The remaining notes are on the crystal's structure and ground state.", "Without spin–orbit coupling, a narrow gap in r²SCAN+rVV10 of a compound of Sb, Te, Hg or Tl can be too wide as well as too narrow."], "caution": "Some of these results are doubtful; see the notes after them.", "structure": {"cell": {"a": 8.142, "b": 6.38, "c": 7.414, "beta": 107.22}, "sites": [["In", "4e", 0.1875, 0.159, 0.3659], ["Te", "4e", 0.357, 0.0284, 0.7305], ["Se", "4e", 0.0991, 0.6417, 0.6013]], "relaxed_in": "r²SCAN+rVV10", "starting_structure": "a calculated one from the Alexandria database"}, "values": {"electronic_permittivity": 11.6, "refractive_index": 3.4, "principal_refractive_indices": [2.852, 3.322, 3.937], "birefringence": 1.085, "reflectance_below_the_gap": 0.297, "electronic_polarisability_Å3_per_formula_unit": 17.1, "electronic_permittivity_tensor": [[9.5, 0, 1.45], [0, 15.5, 0], [1.45, 0, 9.67]], "born_charges_e": [{"site": "In", "mean": 2.74, "tensor": [[1.97, 0.39, -0.21], [-0.13, 2.99, -0.8], [-0.59, -0.16, 3.28]]}, {"site": "Te", "mean": -2.13, "tensor": [[-1.36, -1.15, 0.14], [-0.95, -3.04, -0.18], [-0.03, -0.87, -1.99]]}, {"site": "Se", "mean": -0.62, "tensor": [[-0.61, 1.7, 0.07], [2.06, 0.05, 0.91], [0.61, 1.23, -1.29]]}]}, "ground_state": {"method": "r²SCAN+rVV10", "program": "dft", "energy_above_hull_meV_per_atom": 105, "magnetic_order": "none"}, "notes_on_the_results": {"notes": ["Those differ slightly, which adds to the error of any difference between the runs, and can by itself fail a check.", "The field's first k-mesh was too coarse, so HSE06's response is from a finer one.", "Light that passes straight through the layers has indices of 2.948 and 3.937, which differ by 0.989.", "Where the gap without exact exchange is narrow or closed, as it is here, HSE06's electronic permittivity can be far off."]}, "run_times": {"this_property": ["HSE06 single point (12 atoms, 24 k-points): 27 s on 16 vCPUs (AMD EPYC).", "HSE06 DFPT permittivity and Born charges with their ground state (12 atoms, 24 k-points): 12 min on 32 vCPUs (AMD EPYC).", "r²SCAN DFPT permittivity and Born charges with their ground state (12 atoms, 24 k-points): 12 min on 4 vCPUs (Intel Xeon Platinum 8488C).", "r²SCAN DFPT permittivity and Born charges with their ground state (12 atoms, 60 k-points, further k-points of its own for the field's response): 1.8 min on 16 vCPUs (AMD EPYC).", "HSE06 DFPT permittivity and Born charges with their ground state (12 atoms, 90 k-points, further k-points of its own for the field's response): 4.7 min on 32 vCPUs (AMD EPYC).", "Together these used 10 vCPU-hours."]}}